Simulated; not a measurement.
{"formula": "HoZn5", "space_group": "P6_3/mmc", "property": "relaxed structure and formation energy", "method": {"name": "r²SCAN", "program": "our DFT code", "known_error": "On compounds of trivalent lanthanides with 4f in the core in our tests, it missed measured volumes by 1.5% and five formation enthalpies by 0.1 eV per atom on average. Its competing phases and elements may have used any of our builds. Put on one zero, their energies agreed within 0.13 meV per atom in nine of ten, but about one magnetic run in fifty ended in another state."}, "notes": ["A learned potential took the relaxation's first steps, and DFT finished it. No distortion of lower symmetry was looked for, except any that an order of spins or orbitals brings, so the crystal may be unstable against one.", "The hull is built from a list of measured and predicted phases of these elements, in the same method. Most of those were relaxed by a learned potential and then loosely by DFT, which in a few left the potential's cell as it was.", "The states at the Fermi level are averaged over about 0.1 eV.", "A label such as Zn1 counts that element's sites, in the structure's order.", "The formation energy is relative to hcp Ho (taken without spin, though weak 5d moments would lower that metal by about 20 meV per atom in r²SCAN with 4f frozen) and hcp Zn.", "Ho is calculated as trivalent, with its 4f electrons held in the core, so their moment and levels are left out. Its PAW file is pslibrary's, regenerated with an added f projector that was set by agreement with VASP.", "Holding 4f in the core leaves false steps in formation energy from one lanthanide to the next. The energy above the hull mostly cancels these steps. A frozen 4f shell overstates the lanthanides' contraction."], "values": {"formation_energy_eV_per_atom": -0.325, "energy_above_hull_meV_per_atom": 13, "band_gap_eV": 0.0, "states_at_fermi_level_per_eV_per_atom": 0.25, "unenhanced_sommerfeld_coefficient_mJ_per_K2_per_mol_of_atoms": 0.58, "density_g_per_cm3": 8.27, "volume_Å3_per_atom": 16.46, "magnetic_order_without_4f_moments": "none", "dimensions_of_bonding": 3, "is_polar": false, "nearest_neighbours_Å": {"Zn–Zn": 2.45, "Ho–Zn": 3.02}, "neighbours": {"Ho": "14 Zn at 3.02 to 3.26 Å", "Zn1": "6 Zn at 2.58 Å", "Zn2": "9 Zn (3 at 2.53 and 6 at 2.78 Å) and 3 Ho at 3.04 Å [icosahedron]", "Zn3": "8 Zn (2 at 2.45, 2 at 2.53 and 4 at 2.70 Å) and 4 Ho at 3.26 Å [icosahedron]", "Zn4": "10 Zn at 2.45 to 2.78 Å and 2 Ho at 3.12 Å [icosahedron]", "Zn5": "9 Zn at 2.58 to 2.95 Å and 3 Ho (2 at 3.02 and 1 at 3.08 Å)"}, "shortest_distances_of_other_pairs_Å": {"Ho–Ho": 3.81}, "lowest_mixture_of_other_formulas": [{"formula": "Ho3Zn11", "space_group": "Immm", "share_of_atoms": 0.563, "formation_energy_eV_per_atom": -0.382, "structure_is_by_analogy": true}, {"formula": "Ho2Zn17", "space_group": "P6_3/mmc", "share_of_atoms": 0.437, "formation_energy_eV_per_atom": -0.277, "structure_is_from": "the Materials Project"}], "energy_above_that_mixture_meV_per_atom": 11}, "structure": {"cell": {"a": 8.767, "c": 8.899}, "sites": [["Ho", "6h", 0.1886, 0.3772, 0.25], ["Zn", "2a", 0, 0, 0], ["Zn", "4f", "1/3", "2/3", 0.014], ["Zn", "6g", 0.5, 0, 0], ["Zn", "6h", 0.5682, 0.1364, 0.25], ["Zn", "12k", 0.1613, 0.3226, 0.5929]], "relaxed_in": "r²SCAN", "before_relaxation": {"source": "a calculated one from the Open Quantum Materials Database", "space_group": "P6_3/mmc", "cell": {"a": 8.858, "c": 9.007}, "sites": [["Ho", "6h", 0.19, 0.38, 0.25], ["Zn", "2a", 0, 0, 0], ["Zn", "4f", "1/3", "2/3", 0.0161], ["Zn", "6g", 0.5, 0, 0], ["Zn", "6h", 0.5678, 0.1356, 0.25], ["Zn", "12k", 0.16, 0.32, 0.5936]]}}, "notes_on_the_results": {"notes": ["The crystal lies 13 meV per atom above another structure of this formula, one built by analogy in space group P6/mmm. That structure has a formation energy of −0.338 eV per atom and 16.4 Å³ per atom, and is listed with 6 atoms in its primitive cell. On its own mesh of k-points, that structure's gap is zero in r²SCAN.", "The relaxed crystal is itself among the listed phases, one built by analogy.", "No lower state came from starting with parallel or opposed spins."]}, "run_times": {"relaxation_and_ground_state": ["The learned potential PET-OMat, first guess at the structure, which DFT may not use (36 atoms): 8 s on 4 vCPUs (AMD EPYC).", "Our DFT code, r²SCAN single point, 2 runs (36 atoms): 64 s (4×4×4 k-mesh, light settings) and 89 s (3×3×3 k-mesh, spin-polarised) on 4 vCPUs (Intel Xeon).", "Our DFT code, r²SCAN single point, 9 runs: from 11 s (36 atoms, 4×4×4 k-mesh, spin-polarised, light settings) to 1.7 min (72 atoms, 32 k-points, spin-polarised, light settings) on 16 vCPUs, summing to 7.2 min.", "Our DFT code, r²SCAN relaxation (36 atoms, 100 k-points, 5 steps): 18 s on 16 vCPUs (AMD EPYC).", "Our DFT code, r²SCAN single point with band energies (36 atoms, 5×5×5 k-mesh, bands at 58 k-points): 23 s on 16 vCPUs (AMD EPYC).", "Together these used 2.3 vCPU-hours."]}}